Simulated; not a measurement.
{"formula": "Cu2CdSiTeSe3", "space_group": "Cm", "property": "Raman spectrum", "method": {"name": "harmonic modes at Γ, from force constants, Born charges and Raman tensors by perturbation theory in r²SCAN, with Placzek's formula for a powder's areas at 532 nm and 300 K, off resonance", "program": "The DFT code, with our own scripts for the modes, their symmetries and their areas", "known_error": "In our tests on 40 insulators, half of 110 measured Raman lines were met within 1.4%, and nine in ten within 7%."}, "notes": ["Strongest means of largest area. Widths aren't calculated, and a narrow line may stand taller.", "Only a few kinds of bond are examined in naming a mode's motion, so it may also stretch others.", "Copper's filled 3d levels lie too high in r²SCAN, which often makes the gap far too narrow, so the electrons' response may be several times too large.", "Stability away from Γ wasn't calculated.", "The values leave out spin–orbit coupling.", "The remaining notes are on the crystal's structure and ground state.", "r²SCAN puts Cu's and Ag's filled d levels too high, so such a compound's gap is typically 0.6 to 1.1 eV too narrow, and can close."], "caution": "Some of these results are doubtful; see the notes after them.", "values": {"lines_allowed_by_symmetry": 21, "strongest_line_cm-1": null, "strongest_line_percent_of_area": null, "strongest_line_efficiency_1e-9_per_cm_per_sr": null, "total_efficiency_1e-9_per_cm_per_sr": null, "lines": [{"frequency_cm-1": 46, "symmetry": "A″", "area_percent_of_strongest": null, "kinetic_energy_and_motion": "Cd 41%, Se 26%, Cu 22%"}, {"frequency_cm-1": 46, "symmetry": "A′", "area_percent_of_strongest": null, "kinetic_energy_and_motion": "Cd 32%, Cu 29%, Se 25%"}, {"frequency_cm-1": 65, "symmetry": "A″", "area_percent_of_strongest": null, "kinetic_energy_and_motion": "Cu 74%, Se 16%"}, {"frequency_cm-1": 73, "symmetry": "A′", "area_percent_of_strongest": null, "kinetic_energy_and_motion": "Cd 61%, Se 17%"}, {"frequency_cm-1": 93, "symmetry": "A′", "area_percent_of_strongest": null, "kinetic_energy_and_motion": "Cu 48%, Te 26%, Se 19%"}, {"frequency_cm-1": 96, "symmetry": "A″", "area_percent_of_strongest": null, "kinetic_energy_and_motion": "Cu 57%, Se 34%"}, {"frequency_cm-1": 138, "symmetry": "A′", "area_percent_of_strongest": null, "kinetic_energy_and_motion": "Cu 75%"}, {"frequency_cm-1": 142, "symmetry": "A″", "area_percent_of_strongest": null, "kinetic_energy_and_motion": "Cu 33%, Se 33%, Cd 30%"}, {"frequency_cm-1": 143, "symmetry": "A′", "area_percent_of_strongest": null, "kinetic_energy_and_motion": "Cd 38%, Cu 29%, Te 24%"}, {"frequency_cm-1": 159, "symmetry": "A″", "area_percent_of_strongest": null, "kinetic_energy_and_motion": "Se 58%, Te 34%"}, {"frequency_cm-1": 159, "symmetry": "A′", "area_percent_of_strongest": null, "kinetic_energy_and_motion": "Te 41%, Se 33%, Cu 22%"}, {"frequency_cm-1": 174, "symmetry": "A″", "area_percent_of_strongest": null, "kinetic_energy_and_motion": "Se 65%, Cu 23%; stretches Cu–Se"}, {"frequency_cm-1": 177, "symmetry": "A′", "area_percent_of_strongest": null, "kinetic_energy_and_motion": "Se 74%"}, {"frequency_cm-1": 179, "symmetry": "A″", "area_percent_of_strongest": null, "kinetic_energy_and_motion": "Se 44%, Cu 35%, Te 20%; stretches Cu–Se"}, {"frequency_cm-1": 183, "symmetry": "A′", "area_percent_of_strongest": null, "kinetic_energy_and_motion": "Se 53%, Cu 28%, Te 16%; stretches Cu–Se"}, {"frequency_cm-1": 189, "symmetry": "A′", "area_percent_of_strongest": null, "kinetic_energy_and_motion": "Se 71%"}, {"frequency_cm-1": 194, "symmetry": "A″", "area_percent_of_strongest": null, "kinetic_energy_and_motion": "Se 72%, Cu 27%; stretches Cu–Se"}, {"frequency_cm-1": 198, "symmetry": "A′", "area_percent_of_strongest": null, "kinetic_energy_and_motion": "Se 90%"}, {"frequency_cm-1": 357, "symmetry": "A′", "area_percent_of_strongest": null, "kinetic_energy_and_motion": "Si 87%"}, {"frequency_cm-1": 361, "symmetry": "A″", "area_percent_of_strongest": null, "kinetic_energy_and_motion": "Si 83%, Se 17%; stretches Si–Se"}, {"frequency_cm-1": 393, "symmetry": "A′", "area_percent_of_strongest": null, "kinetic_energy_and_motion": "Si 85%; stretches Si–Se"}], "optical_modes_by_where_symmetry_allows_them": {"Raman and infrared": "12A′ + 9A″"}, "mean_electronic_permittivity": 9.11}, "structure": {"cell": {"a": 8.287, "b": 8.237, "c": 6.878, "beta": 126.03}, "sites": [["Cu", "4b", 0, 0.2373, 0], ["Cd", "2a", 0.4943, 0, 0.4776], ["Si", "2a", 0.9767, 0, 0.4798], ["Te", "2a", 0.3524, 0, 0.7599], ["Se", "2a", 0.8913, 0, 0.7448], ["Se", "4b", 0.3576, 0.2779, 0.2237]], "relaxed_in": "r²SCAN", "starting_structure": "a calculated one from the Open Quantum Materials Database"}, "ground_state": {"method": "r²SCAN", "program": "dft", "energy_above_hull_meV_per_atom": 21, "magnetic_order": "none"}, "notes_on_the_results": {"notes": ["In r²SCAN the least direct gap is only 0.69 eV, under our limit of 0.7 eV, below which a response of third order depends strongly on the gap, and may not be converged. So the lines' areas are unsettled, and nothing that rests on them counts as a value.", "Its lines under 50 cm⁻¹ aren't counted among the strongest, in the shares or in the efficiencies. They lie close to the laser's own line, and their areas go nearly as the inverse square of an unsure frequency. As calculated, and in percent of the strongest line above 50 cm⁻¹, those areas are under 1 at 46 and 1 at 46 cm⁻¹.", "By the unsettled areas, the line of largest area above 50 cm⁻¹, at 198 cm⁻¹ and of symmetry A′, has an efficiency of 11753 × 10⁻⁹ per cm and steradian, and 47% of the area of all the transverse lines above 50 cm⁻¹. Together, they have 25068 × 10⁻⁹ per cm and steradian.", "In the vibration at 198 cm⁻¹, with the largest move of an atom taken as 0.1 Å, the first-order changes of length include +0.07 to +0.08 Å for Si–Se (2.31 to 2.32 Å long), −0.06 to −0.01 Å for Cu–Se (2.42 to 2.43 Å long), +0.06 Å for Si–Te (2.52 Å long) and −0.07 to +0.04 Å for Cd–Se (2.66 to 2.69 Å long, and changing most at 2.69).", "For the three strongest lines above 50 cm⁻¹ by the unsettled areas, the sites with at least 15% of the kinetic energy are: Se2 (65%) and Se1 (24%) in the A′ line at 198 cm⁻¹; Se2 (41%), Cu (28%) and Te (16%) in the A′ line at 183 cm⁻¹; Se1 (40%), Se2 (33%) and Cu (27%) in the A″ line at 194 cm⁻¹. An element's sites are numbered in the structure's order.", "With a least direct gap of only 0.69 eV in r²SCAN, the Raman strengths are rough, and in our test a gap of 1.2 eV gave ZnO the wrong strongest line. They grow fast as a gap narrows, so any error in the gap shows in them, and a laser of 2.33 eV that is near the real gap, or above it, gives other strengths, by resonance.", "Polar modes are given at their transverse frequencies, with only the Raman area that is scattered within about 15 cm⁻¹ of those. Their longitudinal and oblique waves scatter at other frequencies, up to 405 cm⁻¹, and are left out of the lines, the total and the shares."]}, "run_times": {"this_property": ["r²SCAN DFPT Γ-point phonons, permittivity and Born charges with their ground state (8 atoms, 200 k-points, further k-points of its own for the field's response): 3.0 min on 16 vCPUs (AMD EPYC).", "r²SCAN DFPT Raman tensors and χ⁽²⁾ with their ground state (8 atoms, 4×4×4 k-mesh, 294-point k-mesh for the density and further k-points of its own for the field's response): 34 min on 16 vCPUs (Intel Xeon).", "Together these used 9.7 vCPU-hours."]}}